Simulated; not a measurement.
{"formula": "Sn4BiSb", "space_group": "Pmmm", "property": "Bader charges", "method": {"name": "r²SCAN+rVV10, with Bader's analysis of the density", "program": "our DFT code", "known_error": "In our tests on over 100 crystals, our DFT code's and VASP's mean charges of an element differed by 0.01 e in the median, and by about 0.3 e at most, in perchlorates, where our DFT code's match a calculation with all the electrons."}, "notes": ["A Bader charge is not an oxidation state: in a salt it's usually smaller, and in an alloy it also counts how the atoms share the space.", "Our own script averages the atoms' charges, and gives any maximum of the density on a bond between two like atoms of a non-metal or metalloid to those atoms.", "Electrons between the atoms, as in an electride, count as an atom's unless the density has a maximum there.", "The values leave out spin–orbit coupling."], "values": {"mean_charges_e": {"Sn": 0.06, "Bi": -0.04, "Sb": -0.19}, "mean_basin_volumes_Å3": {"Sn": 27.7, "Bi": 30.6, "Sb": 29.2}}, "structure": {"cell": {"a": 3.081, "b": 5.619, "c": 9.863}, "sites": [["Sn", "2q", 0, 0, 0.3385], ["Sn", "2r", 0, 0.5, 0.1754], ["Bi", "1a", 0, 0, 0], ["Sb", "1g", 0, 0.5, 0.5]], "relaxed_in": "r²SCAN+rVV10", "starting_structure": "a calculated one from the Alexandria database"}, "ground_state": {"method": "r²SCAN+rVV10", "program": "our DFT code", "energy_above_hull_meV_per_atom": 115, "magnetic_order": "none"}, "notes_on_the_results": {"notes": ["The remaining notes are on the crystal's structure and ground state.", "The crystal's relaxation began in space group P2/m with 6 atoms in the primitive cell, and ended within 0.03 Å of the higher symmetry of space group Pmmm."]}, "run_times": {"this_property": ["Our DFT code, r²SCAN+rVV10 single point with Bader charges (6 atoms, 504 k-points): 12 s on 16 vCPUs (Intel Xeon)."]}}